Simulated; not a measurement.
{"formula": "Nd2MgSnO6", "space_group": "P2_1/c", "property": "refractive index and optical absorption", "method": {"name": "r²SCAN by independent particles, moved to HSE06's gap, without excitons, local fields, phonons or spin–orbit coupling", "program": "our DFT code"}, "notes": ["The 4f electrons of Nd are held in the core, so every transition from or to them is missing, and the real crystal can absorb light below these onsets.", "The remaining notes are on the crystal's structure and ground state.", "Nd is calculated as trivalent, with its 4f electrons held in the core, so their moment and levels are left out. Its PAW file is pslibrary's, regenerated with an added f projector that was set by agreement with VASP.", "The gap in r²SCAN is usually too narrow, but the 4f levels that are left out, above all Pr's and Tb's, can really lie inside a wide gap, and make the real one narrower still.", "The ground state's values with spin–orbit coupling are our DFT code's without it, plus the changes that VASP finds in r²SCAN, since our DFT code can't add it with our PAW files that hold 4f electrons in the core."], "values": {"refractive_index_at_long_wavelengths": 1.97, "electronic_permittivity": 3.88, "refractive_index_at_589_nm": 2.0, "refractive_index_at_589_nm_by_polarisation": {"nearly perpendicular to the ab plane": 1.98, "along b": 2.01, "at 6° from a": 2.02}, "birefringence_at_long_wavelengths": 0.041, "birefringence_at_589_nm": 0.044, "abbe_number": 45, "onset_of_direct_absorption_at_1_per_μm_eV": 5.98, "onset_above_band_gap_eV": 0.11, "onset_of_direct_absorption_at_10_per_μm_eV": 6.42, "direct_absorption_at_589_nm_per_μm": 0, "efficiency_of_an_ideal_solar_cell_0.5_μm_thick_by_direct_absorption_percent": 0.0}, "structure": {"cell": {"a": 5.538, "b": 5.748, "c": 9.663, "beta": 124.67}, "sites": [["Nd", "4e", 0.2337, 0.056, 0.7494], ["Mg", "2a", 0, 0, 0], ["Sn", "2d", 0.5, 0, 0.5], ["O", "4e", 0.1494, 0.2003, 0.4471], ["O", "4e", 0.2464, 0.7045, 0.4453], ["O", "4e", 0.3533, 0.0347, 0.2514]], "relaxed_in": "r²SCAN", "starting_structure": "a calculated one from the Open Quantum Materials Database"}, "ground_state": {"method": "r²SCAN", "program": "our DFT code", "energy_above_hull_meV_per_atom": 0, "magnetic_order_without_4f_moments": "none"}, "notes_on_the_results": {"notes": ["Every transition is moved up by 0.94 eV, which makes the least direct gap 5.95 eV, as in HSE06. The band gap in HSE06 is 5.86 eV, and without phonons nothing is absorbed between the two.", "The transition across r²SCAN's least direct gap, at Γ, is allowed: its Kane energy 2|p|²/m is 2.88 eV, as a mean over polarisations. Another strong transition lies only 0.09 eV higher, and isn't counted.", "Some polarisation reaches 1 per μm at 5.95 eV, and at 6.07 eV all of them do, a spread of 0.12 eV. The first polarisation lies perpendicular to the ab plane and the last at 4° from a, 88° apart.", "Up to 13 eV, the mean ε₂, smoothed, has peaks of 6.8 at 8.5 eV and 6.7 at 10.1 eV.", "The onsets share the error of HSE06's gap. In our tests on crystals other than halides to which it gave 4 to 6 eV, HSE06 missed 14 measured band gaps by 0.4 eV on average, nearly always too narrow, and 28 edges of absorption by as much, either way."], "on_the_method": {"known_error": "We have no test with 4f electrons held in the core, and in our tests on 54 other crystals with direct gaps over 1.2 eV, it missed the refractive index measured below the gap by 3% on average."}}, "run_times": {"this_property": ["Our DFT code, HSE06 single point with band energies (20 atoms, 24 k-points, bands at 4 k-points): 2.0 min on 16 vCPUs (AMD EPYC).", "Our DFT code, r²SCAN single point with independent-particle optics, 2 runs (20 atoms, 72 k-points): 31 s (1 k-point for the optics, 57 empty bands) and 8.6 min (77 empty bands) on 4 vCPUs (AMD EPYC).", "Together these used 69 vCPU-minutes."]}}